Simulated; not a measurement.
{"formula": "Mn6C2N", "space_group": "P-31m", "property": "orbital make-up of the electronic states", "method": {"name": "r²SCAN, with Löwdin's projections of the states", "program": "our DFT code", "known_error": "In our tests on 61 crystals, our DFT code and VASP agreed within 0.05 eV on a centre and 1 point on a share nine times in ten, but another choice of orbitals often changes a share by 10 to 60% of itself, and typically moves a centre by 0.1 eV, or by 0.3 for an early metal's d and 0.7 for a metal's p."}, "notes": ["Our DFT code projects the states on free atoms' orbitals, made orthogonal by Löwdin's method, and our own script averages over energy, so counts and shares are approximate.", "A shell's centre is the mean energy of the middle 80% of its filled states, over all its element's atoms, and its marks are the means around their 10% and 90% points. Its count includes its share of the bonds, so a formally empty shell has one too.", "What a shell has below the lowest energy that is counted, as in the 2s bands of N, O and F, is left out, so its count can be short.", "Energies are from the Fermi level, and states are counted down to −12 eV. A shell may have gaps between its marks, so its centre is a mean and needn't be a level. Weight in a distant band can pull a mark far out, and the centre too.", "Densities of states are of both spins, and are converged to about 5%, except beside narrow peaks and in dips. Those at the Fermi level are averaged over about 0.1 eV, so beside a steep edge they take in its tail.", "The rest of the states lies in shells that aren't named, such as most elements' outer s, or in no orbital, as between the atoms. Most metals' empty p shells aren't projected on, so their neighbours' counts and shares take in part of that weight.", "The remaining notes are on the crystal's structure and ground state.", "r²SCAN can give a metal moments that are too large, or that the real one lacks, and can choose the wrong order."], "values": {"filled_shells": {"Mn 3d": {"electrons_per_atom": 5.6, "centre_eV": -2.46, "lower_mark_eV": -5.5, "upper_mark_eV": -0.7}, "C 2p": {"electrons_per_atom": 3.4, "centre_eV": -5.14, "lower_mark_eV": -6.8, "upper_mark_eV": -3.0}, "N 2p": {"electrons_per_atom": 4.2, "centre_eV": -6.42, "lower_mark_eV": -7.4, "upper_mark_eV": -3.8}}, "states_at_the_fermi_level_per_eV_per_atom": 0.53, "mean_states_per_eV_per_atom_in_ranges_from_the_fermi_level": {"−1.5 to 0 eV": 0.91, "−0.3 to 0 eV": 0.53, "0 to 0.3 eV": 0.56, "0 to 1.5 eV": 0.53}, "shares_at_the_fermi_level_percent": {"Mn 3d": 84, "C 2p": 4, "N 2p": 3, "the rest": 9}, "states_at_the_fermi_level_per_eV_per_atom_of_its_element": {"Mn 3d": 0.66, "C 2p": 0.1, "N 2p": 0.15}}, "structure": {"cell": {"a": 4.904, "c": 4.417}, "sites": [["Mn", "6k", 0.3348, 0, 0.2508], ["C", "2c", "1/3", "2/3", 0], ["N", "1b", 0, 0, 0.5]], "relaxed_in": "r²SCAN", "starting_structure": "a calculated one, made by putting other elements into a structure from the Materials Project or the Crystallography Open Database and relaxing it with the learned potential PET-OMat"}, "ground_state": {"method": "r²SCAN", "program": "our DFT code", "energy_above_hull_meV_per_atom": 69, "magnetic_order": "ferromagnetic"}, "notes_on_the_results": {"notes": ["Within 1.5 eV of the Fermi level the density of states, per eV and atom and averaged over about 0.1 eV, is highest (1.60) at −1.30 eV. It stays above half of that from −2.08 to −0.93 eV, which reaches beyond those 1.5 eV. Within 1.5 eV of the Fermi level it is lowest (0.26) at +0.50 eV."]}, "run_times": {"this_property": ["Our DFT code, r²SCAN single point with density of states (9 atoms, 648 k-points, 3,840-point k-mesh for the density of states, spin-polarised): 43 s on 16 vCPUs (AMD EPYC)."]}}